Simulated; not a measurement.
{"material": "amorphous SiO₂/largely crystalline HfO₂ with an oxide layer of 50% Mg and 50% Sc, at 10.9×10¹⁴ cations/cm²", "family": "thinner and thicker dipole layers between amorphous silica and largely crystalline hafnia", "design": {"dopant": "Sc", "codopant": "Mg", "share": 50, "cations": 12}, "added_cations_1e14_per_cm2": {"Mg": 5.44, "Sc": 5.44}, "method": "Learned potentials made this structure. NEP89 quenched the two films, and PET-MAD relaxed them, and then, with every mass set to 25 u, melted the middle of the stack at 5000 K, held it at 3200 K for 4.5 ps, cooled it to 1400 K in 9 ps and then to 100 K, and relaxed it. r²SCAN at 500 eV (PAW, Γ point, dipole correction) then relaxed it for up to 12 steps, towards 0.12 eV/Å. Atoms tagged 0 stayed where the potentials put them, and those tagged 2 moved as one body. The undoped stacks' and crystalline oxides' values were calculated beforehand in the DFT code, with the same PAW files. A threshold shift is the vacuum step of a blank, which is the same stack with a layer of HfO₂, less this stack's. The blank's layer has as many cations as this one. What HSE06 adds to the blank is taken from a blank with eight. No cell was tested for whether bonds still join the silica to the hafnia.", "check_against_measurements": "At this dose the method failed its check. With La, Al and Y, mean shifts from the blank were 0.37 V off, where predicting no shift gives 0.29, though the three came out in the measured order. From the stack with no layer, which wasn't the check's zero, they were 0.20 V off. The measured values were interpolated or scaled from other doses, and the other elements and quantities are unchecked at this one. Measured with Mg alone, in other stacks: −0.2 V (Ritzenthaler et al., ICICDT 2015) and −0.5 V (Sato et al., VLSI Symposium 2008), both at unknown doses. Measured with Sc alone, in other stacks: −0.05 V for a whole film of its oxide, with fixed charge taken out (Adachi et al., ECS Transactions 11(4), 157, 2007).", "limits": "There is no silicon channel, gate metal or fixed charge, and the layer was put at the interface by hand. The potentials have no explicit long-range electrostatics. PET-MAD's energies favour large dipoles more than r²SCAN's do, so it probably exaggerates differences between layers. The slab's free faces can set its gap. The melt's height is fixed by an assumed volume for each oxide, which the added thickness mostly repeats.", "note": "This is one small glass. Its step scatters from glass to glass by 0.6 to 1.2 V, depending on the layer, so only the mean of many is a prediction. A state's shares are as the DFT code divides it among the atoms, and another division would give other shares.", "zero_of_the_shifts": "The blank only adds HfO₂ to HfO₂, which should shift nothing, yet its vacuum step lies 0.41 ± 0.05 V from that of the stack with no layer, for an unknown cause. So the zero of these shifts is unsure by about that much, and those from the blank were mostly more negative than the measured ones.", "threshold_shift_of_all_cells_V": {"mean": -0.558, "standard_error": 0.078, "cells": 127, "mean_from_the_stack_with_no_layer": -0.146}, "r2SCAN": {"vacuum_step_hafnia_less_silica_eV": -1.859, "slab_gap_eV": 3.854, "highest_filled_state_shares": {"O": 0.95, "Si": 0.04, "Hf": 0.0, "Sc": 0.0, "Mg": 0.02}, "lowest_empty_state_shares": {"O": 0.44, "Si": 0.0, "Hf": 0.5, "Sc": 0.03, "Mg": 0.02}, "threshold_shift_V": 0.116, "largest_force_left_eV_per_angstrom": 0.112, "dopants": {"Mg": {"effective_coordination_number": 4.38, "oxygen_bond_angstrom": 2.019, "share_of_its_oxygens_on_Si": 0.33, "share_of_its_oxygens_on_Hf": 0.71}, "Sc": {"effective_coordination_number": 5.05, "oxygen_bond_angstrom": 2.084, "share_of_its_oxygens_on_Si": 0.39, "share_of_its_oxygens_on_Hf": 0.57}}, "Si_O_Si_bridges": 41, "oxygens_on_one_Si": 14, "O_O_bonds": 0}, "structure_from_the_learned_potentials": {"cell_angstrom": [10.5, 10.5, 29.0], "elements": "O O O O Si O O Si Si Si O O Si O O O O Si Si O O O O O Si Si O Si O O O O O Si Si Si O Si Si Si Si O O O O O O Si O O O O O O O O O O Si Si Si O O Si O O Si O O O Si O O O O O Hf O O Hf O O O O Hf O O O O O O O Hf O Hf O Hf O O Hf O O Hf Hf Hf Hf O Hf Hf O O Hf O O Hf O O O O O O Hf Hf O Hf O O O O O Hf Hf Hf O O Hf O Hf O O Hf O O O Sc O Sc O O O Mg Sc O O Sc Mg O Mg O O Mg O O O Sc O Sc O Mg Mg O", "tags": "101101000001100010010001011001010111111110001101100101011110111010010001211112222122122111112211122211121112211212122121211121121212222212211222111111111111111111111111111", "positions_angstrom": [[1.48, 3.765, 11.617], [8.428, 9.501, 7.233], [1.327, 2.463, 9.347], [1.08, 9.265, 12.469], [6.46, 1.243, 5.756], [8.313, 7.308, 11.898], [7.334, 5.438, 5.473], [0.918, 10.482, 6.27], [5.293, 10.36, 8.001], [8.407, 6.592, 5.932], [3.147, 2.494, 5.839], [8.81, 4.86, 13.303], [7.644, 8.635, 11.106], [2.041, 4.934, 5.81], [6.105, 4.55, 7.723], [6.341, 0.931, 7.349], [6.139, 8.97, 11.571], [0.314, 2.493, 8.083], [7.405, 8.448, 7.928], [1.846, 9.678, 9.928], [0.814, 1.424, 6.993], [8.409, 8.034, 5.101], [5.873, 8.886, 7.54], [4.892, 5.13, 10.106], [0.693, 5.272, 6.677], [5.156, 10.048, 12.257], [5.293, 0.095, 9.568], [3.574, 0.929, 5.885], [9.287, 2.164, 8.476], [5.236, 2.706, 9.528], [3.861, 0.274, 7.36], [5.252, 9.75, 13.843], [2.281, 0.068, 5.372], [0.517, 9.394, 9.045], [1.783, 5.363, 11.717], [8.733, 0.897, 15.116], [4.215, 5.537, 14.634], [0.399, 6.395, 9.325], [9.083, 1.33, 9.863], [5.052, 4.167, 14.244], [2.085, 10.054, 11.491], [7.872, 6.982, 7.424], [10.147, 10.115, 5.322], [5.003, 0.852, 5.086], [8.642, 9.763, 11.654], [10.415, 7.949, 9.421], [0.218, 3.897, 7.342], [5.9, 1.434, 10.283], [3.617, 9.711, 11.858], [9.927, 5.966, 5.906], [1.153, 6.205, 7.905], [5.696, 6.476, 12.506], [7.592, 0.254, 5.096], [1.632, 6.201, 10.368], [3.555, 4.084, 7.85], [8.294, 0.399, 16.625], [9.29, 7.263, 14.461], [5.482, 1.101, 11.824], [1.033, 2.368, 10.944], [6.264, 4.364, 6.091], [4.806, 5.344, 11.739], [9.891, 10.473, 9.477], [9.728, 5.426, 9.775], [4.898, 4.13, 8.764], [3.033, 8.891, 14.847], [6.743, 2.852, 5.642], [3.355, 4.049, 6.224], [9.918, 2.087, 11.073], [0.94, 9.397, 7.474], [4.732, 4.597, 5.536], [8.635, 9.6, 5.624], [7.57, 8.448, 9.517], [4.37, 9.544, 22.098], [1.449, 6.877, 15.679], [2.904, 6.065, 18.269], [9.254, 9.957, 14.487], [0.087, 5.7, 14.759], [7.139, 0.797, 23.858], [1.841, 9.542, 21.892], [0.599, 2.544, 23.48], [7.138, 7.8, 23.87], [8.108, 2.932, 18.035], [7.138, 4.293, 23.864], [4.695, 4.298, 23.906], [1.829, 2.7, 19.566], [4.695, 7.792, 23.909], [4.374, 2.546, 22.093], [2.38, 9.04, 17.892], [10.312, 10.046, 19.099], [8.22, 7.726, 20.33], [0.588, 4.48, 19.374], [1.682, 4.18, 15.433], [5.844, 2.545, 23.487], [9.617, 9.543, 22.101], [1.142, 2.395, 16.202], [4.486, 2.81, 14.939], [7.05, 2.719, 19.781], [4.697, 0.796, 23.909], [7.09, 6.053, 21.909], [5.842, 9.544, 23.49], [4.36, 7.327, 16.45], [3.035, 7.834, 20.217], [4.188, 7.953, 18.385], [0.593, 6.045, 23.483], [9.44, 4.343, 18.141], [4.608, 2.45, 16.979], [9.7, 4.627, 16.201], [3.256, 7.794, 22.378], [5.838, 6.045, 23.49], [8.454, 4.325, 20.222], [5.67, 6.581, 18.662], [8.503, 7.796, 22.391], [8.555, 6.16, 18.26], [7.088, 9.546, 21.905], [9.238, 8.288, 18.69], [4.373, 6.046, 22.09], [9.951, 4.298, 23.911], [5.1, 9.502, 18.969], [1.892, 7.798, 23.856], [7.892, 0.867, 19.766], [9.619, 6.048, 22.097], [1.71, 6.074, 19.846], [1.598, 9.483, 19.766], [2.417, 0.828, 20.053], [3.259, 4.296, 22.375], [7.561, 8.771, 17.719], [0.273, 2.336, 18.084], [1.845, 2.547, 21.892], [0.491, 7.595, 19.604], [1.892, 4.291, 23.849], [7.196, 6.006, 19.841], [3.26, 0.795, 22.375], [8.506, 4.296, 22.39], [9.952, 0.796, 23.909], [9.621, 2.548, 22.097], [0.597, 9.542, 23.482], [3.016, 4.247, 20.222], [8.509, 0.796, 22.387], [1.892, 0.792, 23.846], [2.772, 2.685, 17.75], [1.534, 9.01, 16.103], [1.842, 6.051, 21.896], [9.95, 7.793, 23.914], [7.094, 2.55, 21.903], [2.996, 5.584, 16.239], [6.557, 4.608, 14.8], [8.328, 8.663, 15.829], [5.096, 0.556, 16.535], [4.827, 4.476, 17.105], [0.659, 5.896, 12.766], [8.001, 3.4, 14.191], [4.662, 7.758, 14.435], [9.994, 1.939, 15.235], [7.587, 1.598, 14.298], [6.406, 0.042, 18.06], [9.227, 1.076, 18.296], [5.16, 3.978, 12.609], [9.392, 5.581, 11.608], [5.582, 1.983, 18.654], [1.872, 1.179, 11.641], [4.448, 4.904, 18.978], [5.922, 4.394, 20.037], [1.991, 0.621, 15.818], [7.509, 1.407, 10.185], [7.437, 6.338, 13.615], [6.678, 7.432, 15.153], [9.766, 8.787, 12.896], [3.279, 5.684, 12.161], [3.942, 0.166, 15.006], [5.967, 6.017, 16.48], [10.12, 8.512, 16.8]]}, "structure_after_r2SCAN": {"cell_angstrom": [10.5, 10.5, 29.0], "elements": "O O O O Si O O Si Si Si O O Si O O O O Si Si O O O O O Si Si O Si O O O O O Si Si Si O Si Si Si Si O O O O O O Si O O O O O O O O O O Si Si Si O O Si O O Si O O O Si O O O O O Hf O O Hf O O O O Hf O O O O O O O Hf O Hf O Hf O O Hf O O Hf Hf Hf Hf O Hf Hf O O Hf O O Hf O O O O O O Hf Hf O Hf O O O O O Hf Hf Hf O O Hf O Hf O O Hf O O O Sc O Sc O O O Mg Sc O O Sc Mg O Mg O O Mg O O O Sc O Sc O Mg Mg O", "tags": "101101000001100010010001011001010111111110001101100101011110111010010001211112222122122111112211122211121112211212122121211121121212222212211222111111111111111111111111111", "positions_angstrom": [[1.431, 3.821, 11.599], [8.428, 9.501, 7.233], [1.324, 2.471, 9.348], [0.94, 9.393, 12.495], [6.46, 1.243, 5.756], [8.215, 7.278, 11.896], [7.334, 5.438, 5.473], [0.918, 10.482, 6.27], [5.293, 10.36, 8.001], [8.407, 6.592, 5.932], [3.147, 2.494, 5.839], [8.808, 4.869, 13.429], [7.536, 8.586, 11.093], [2.041, 4.934, 5.81], [6.105, 4.55, 7.723], [6.341, 0.931, 7.349], [6.018, 8.902, 11.529], [0.314, 2.493, 8.083], [7.405, 8.448, 7.928], [1.782, 9.722, 9.956], [0.814, 1.424, 6.993], [8.409, 8.034, 5.101], [5.873, 8.886, 7.54], [4.861, 5.136, 10.103], [0.693, 5.272, 6.677], [5.086, 10.014, 12.236], [5.289, 0.097, 9.565], [3.574, 0.929, 5.885], [9.287, 2.164, 8.476], [5.228, 2.713, 9.542], [3.861, 0.274, 7.36], [5.164, 9.694, 13.82], [2.281, 0.068, 5.372], [0.483, 9.403, 9.04], [1.751, 5.416, 11.698], [8.434, 0.958, 15.183], [4.109, 5.477, 14.616], [0.432, 6.412, 9.338], [9.061, 1.336, 9.856], [5.001, 4.134, 14.225], [1.996, 10.117, 11.513], [7.872, 6.982, 7.424], [10.147, 10.115, 5.322], [5.003, 0.852, 5.086], [8.496, 9.751, 11.632], [10.401, 7.949, 9.411], [0.218, 3.897, 7.342], [5.885, 1.432, 10.293], [3.518, 9.736, 11.898], [9.927, 5.966, 5.906], [1.153, 6.205, 7.905], [5.631, 6.467, 12.519], [7.592, 0.254, 5.096], [1.694, 6.281, 10.359], [3.555, 4.084, 7.85], [8.066, 0.363, 16.677], [9.19, 7.324, 14.424], [5.46, 1.059, 11.825], [1.009, 2.41, 10.938], [6.264, 4.364, 6.091], [4.758, 5.334, 11.734], [9.834, 10.456, 9.479], [9.814, 5.408, 9.845], [4.898, 4.13, 8.764], [2.887, 8.796, 14.773], [6.743, 2.852, 5.642], [3.355, 4.049, 6.224], [9.905, 2.09, 11.064], [0.94, 9.397, 7.474], [4.732, 4.597, 5.536], [8.635, 9.6, 5.624], [7.539, 8.408, 9.513], [4.107, 9.528, 22.042], [1.292, 6.831, 15.658], [2.697, 6.001, 18.201], [8.861, 10.054, 14.422], [-0.068, 5.673, 14.692], [6.876, 0.781, 23.802], [1.578, 9.526, 21.836], [0.336, 2.528, 23.424], [6.876, 7.784, 23.814], [7.956, 2.856, 17.994], [6.876, 4.277, 23.808], [4.433, 4.282, 23.85], [1.628, 2.658, 19.498], [4.432, 7.776, 23.853], [4.112, 2.53, 22.037], [2.174, 9.001, 17.832], [10.092, 9.979, 19.056], [7.996, 7.695, 20.263], [0.385, 4.45, 19.282], [1.432, 4.138, 15.439], [5.581, 2.528, 23.431], [9.354, 9.527, 22.045], [0.997, 2.306, 16.171], [4.358, 2.799, 14.9], [6.874, 2.659, 19.741], [4.434, 0.78, 23.853], [6.827, 6.037, 21.853], [5.58, 9.528, 23.434], [4.196, 7.273, 16.408], [2.798, 7.795, 20.16], [3.96, 7.894, 18.332], [0.331, 6.028, 23.427], [9.225, 4.31, 18.106], [4.466, 2.403, 16.909], [9.366, 4.629, 16.114], [2.993, 7.778, 22.322], [5.576, 6.029, 23.434], [8.249, 4.304, 20.147], [5.429, 6.535, 18.668], [8.24, 7.78, 22.335], [8.319, 6.113, 18.194], [6.826, 9.53, 21.849], [9.032, 8.232, 18.628], [4.11, 6.03, 22.034], [9.688, 4.282, 23.855], [4.888, 9.441, 18.878], [1.629, 7.781, 23.8], [7.984, 1.0, 20.064], [9.356, 6.032, 22.041], [1.505, 6.034, 19.784], [1.377, 9.443, 19.705], [2.198, 0.789, 20.0], [2.996, 4.279, 22.319], [7.352, 8.685, 17.642], [0.112, 2.276, 18.039], [1.583, 2.531, 21.836], [0.274, 7.528, 19.512], [1.629, 4.275, 23.793], [6.978, 5.971, 19.792], [2.998, 0.778, 22.319], [8.244, 4.28, 22.334], [9.689, 0.78, 23.853], [9.359, 2.532, 22.041], [0.334, 9.526, 23.426], [2.796, 4.213, 20.166], [8.246, 0.78, 22.331], [1.629, 0.776, 23.79], [2.621, 2.597, 17.695], [1.374, 8.921, 16.031], [1.58, 6.035, 21.84], [9.687, 7.776, 23.858], [6.831, 2.534, 21.847], [2.837, 5.535, 16.176], [6.455, 4.651, 14.849], [8.155, 8.655, 15.766], [4.826, 0.476, 16.413], [4.668, 4.414, 17.086], [0.615, 5.945, 12.746], [8.146, 3.583, 14.788], [4.539, 7.697, 14.373], [9.766, 1.935, 15.313], [7.325, 1.884, 14.568], [6.13, -0.078, 17.814], [9.048, 1.044, 18.358], [5.119, 3.971, 12.594], [9.33, 5.548, 11.642], [5.523, 1.824, 18.521], [1.861, 1.248, 11.667], [4.248, 4.862, 18.939], [5.725, 4.317, 19.976], [1.777, 0.539, 15.703], [7.493, 1.427, 10.186], [7.354, 6.322, 13.624], [6.54, 7.409, 15.12], [9.621, 8.869, 12.906], [3.244, 5.693, 12.181], [3.728, 0.096, 14.858], [5.805, 5.983, 16.448], [9.944, 8.503, 16.74]]}, "run_times": ["melt and quench of 2 cells with the learned potential PET-MAD, 64 runs (171 atoms): 2,186 to 6,576 s each on 4 vCPUs (AMD EPYC, Intel Xeon).", "r²SCAN relaxation, 127 runs (171 atoms): 106 to 808 s each on 16 vCPUs (AMD EPYC, Intel Xeon).", "HSE06 single point, 4 runs (171 atoms): 643 to 748 s each on 16 vCPUs (AMD EPYC)."]}